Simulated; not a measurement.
{"formula": "Y6InSe5", "space_group": "C2/m", "property": "electric field gradients and quadrupole couplings", "method": {"name": "r²SCAN+rVV10", "program": "dft", "known_error": "In our tests on 74 crystals, 83 quadrupole couplings of various elements lay typically 10% from the measured ones, and within 25% four times in five, though small ones can be far off."}, "notes": ["Spin–orbit coupling is left out, which can move the gradients at and beside In. In our tests it moved some heavy elements' by next to nothing, and Bi's in Bi₂Se₃ by over half."], "caution": "Some of these results are doubtful; see the notes after them.", "values": {"sites": null}, "structure": {"cell": {"a": 7.149, "b": 12.354, "c": 7.124, "beta": 109.4}, "sites": [["Y", "4i", 0.2525, 0, 0.7496], ["Y", "8j", 0.2489, 0.3318, 0.749], ["In", "2a", 0, 0, 0], ["Se", "2d", 0, 0.5, 0.5], ["Se", "4g", 0, 0.3335, 0], ["Se", "4h", 0, 0.1667, 0.5]], "relaxed_in": "r²SCAN+rVV10", "starting_structure": "a calculated one from the Alexandria database"}, "ground_state": {"method": "r²SCAN+rVV10", "program": "dft", "energy_above_hull_meV_per_atom": 4, "magnetic_order": "none"}, "notes_on_the_results": {"notes": ["The gradients are for atoms at rest. Vzz is the tensor's principal value of largest size, in 10²¹ V/m², and η its asymmetry. C_Q is the size of eQVzz/h, for ¹¹⁵In, which has spin 9/2 and Q = +772 mb (Stone, IAEA, INDC(NDS)-0833, 2021). A site's number counts its element's sites in the structure's order. None is given as a value, since a gradient at In didn't settle.", "The gradient at In didn't settle, since its Vzz of about −0.56 changes by 0.22 on a coarser mesh of k-points.", "Vzz at other sites: Y1 −4.88, Y2 −4.94, Se1 −3.06, Se2 +2.15, Se3 −1.89.", "At another element's site that isn't called unsure, a coarser mesh of k-points may change the gradient by up to a quarter, or by 0.04 × 10²¹ V/m² where it is small."]}, "run_times": {"this_property": ["r²SCAN+rVV10 single point with electric field gradients, 2 runs (12 atoms): 18 s (288 k-points) and 30 s (9×9×9 k-mesh) on 16 vCPUs (AMD EPYC)."]}}